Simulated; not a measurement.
{"formula": "CuMnCl4", "space_group": "P2/m", "property": "magnetic ground state among collinear orders", "method": {"name": "r²SCAN+U+rVV10 (U = 1.7 eV on Mn)", "program": "dft", "known_error": "On oxides and halides with a U in our tests, it told rightly whether a magnet has a net moment or is an antiferromagnet in 158 of 184, missed measured ordered moments by 0.3 μB on average, and gave an order to 10 of 11 that really have none. Its competing phases and elements may have used any of our builds. Put on one zero, their energies agreed within 0.13 meV per atom in nine of ten, but about one magnetic run in fifty ended in another state."}, "notes": ["The moments are spins alone, and a site's is that within a sphere whose radius is about 0.4 of its atom's shortest bond.", "A label such as Cl1 counts that element's sites, in the structure's order.", "The polarisation is averaged over about 0.1 eV.", "r²SCAN binds monovalent Cu in halides too weakly against divalent Cu and the metal, by 0.3 to 0.5 eV for each Cu atom in our tests against measurement. So it makes the real CuCl, CuBr and CuI unstable, and halides with less Cu too stable."], "caution": "Some of these results are doubtful; see the notes after them.", "values": {"magnetic_order": "ferrimagnetic", "kind_of_order_is_decided_in_this_method": false, "net_moment_μB_per_formula_unit": 4.0, "magnetisation_T": 0.36, "site_moments_μB": {"Cu": -0.56, "Mn": 4.4, "Cl1": 0.04, "Cl2": -0.13}, "spin_polarisation_at_fermi_level_percent": 100, "whole_band_gap_of_the_insulating_spin_eV": 4.44, "list_of_orders": [{"order": "the ground state's order (spins opposed in none of the Cu–Cu pairs at 3.46 Å, all of the Cu–Mn pairs at 3.67 Å, all at 6.10 Å and none of the Cu–Cu pairs at 6.33 Å)", "energy_meV_per_magnetic_atom": -3.1}, {"order": "spins opposed in none of the Cu–Cu pairs at 3.46 Å, half of the Cu–Mn pairs at 3.67 Å, half at 6.10 Å and all of the Cu–Cu pairs at 6.33 Å", "energy_meV_per_magnetic_atom": -1.2}, {"order": "spins opposed in none of the Cu–Cu pairs at 3.46 Å, all of the Cu–Mn pairs at 3.67 Å, none at 6.10 Å and all of the Cu–Cu pairs at 6.33 Å", "energy_meV_per_magnetic_atom": -0.9}, {"order": "parallel spins", "energy_meV_per_magnetic_atom": 0}, {"order": "spins opposed in all of the Cu–Cu pairs at 3.46 Å, half of the Cu–Mn pairs at 3.67 Å, half at 6.10 Å and none of the Cu–Cu pairs at 6.33 Å", "energy_meV_per_magnetic_atom": 3.4}]}, "structure": {"cell": {"a": 6.3, "b": 3.459, "c": 6.477, "beta": 113.25}, "sites": [["Cu", "1a", 0, 0, 0], ["Mn", "1f", 0, 0.5, 0.5], ["Cl", "2m", 0.2545, 0, 0.7418], ["Cl", "2n", 0.2219, 0.5, 0.2266]], "relaxed_in": "r²SCAN+U+rVV10 (U = 1.7 eV on Mn)", "starting_structure": "a calculated one from the Open Quantum Materials Database"}, "ground_state": {"method": "r²SCAN+U+rVV10", "program": "dft", "energy_above_hull_meV_per_atom": 39}, "notes_on_the_results": {"notes": ["By their coarse meshes of k-points, the list's energies can be several meV off.", "The magnetic order is undecided, since the lowest states are too close to rank with confidence. One of them has opposed spins and no net moment, and the values are for another. Spins are parallel out to 3.46 Å, and opposed in all of the Cu–Mn pairs at 3.67 Å.", "This is the lowest state found from 15 collinear starts. The list's distances and energies, per Cu or Mn atom, are from rougher runs with fewer k-points, on the structure relaxed from parallel spins. With the two compared states relaxed and with the full k-points, this state lies 3.4 meV per Cu or Mn atom below parallel spins. The list leaves out further states, from −0.4 up.", "The electrons with a U may settle in several states, and this is the lowest that a search found in this cell.", "It is a half-metal, with its gap in the minority spin.", "The crystal comes out as a metal with its U, which suits insulators: a U favours moments, and an order of charges or orbitals that would open a gap can be missed."]}}